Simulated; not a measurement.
{"property": "core-level binding energies and their shifts (XPS)", "surface": "Ru(0001), with a quarter layer of O in hcp hollows (2×2)", "species": "ZnEt2 (diethylzinc), after a reaction on the surface. It is split into C2H5Zn (bonded to the surface's Ru) and C2H5 (bonded to the surface's Ru). Within the adsorbate 1 Zn–C bond opened.", "structure_from": "r²SCAN+rVV10 in our DFT code relaxed it, after a search with a learned potential. That search was for the whole adsorbate and met this product on the way, so other products may lie lower, and the barrier to it wasn't calculated. In that functional it lies at -2.17 eV from the clean slab and the free adsorbate.", "series": ["Core levels of the products of the adsorption of ZnEt2 on metals with adsorbed O, changing the metal, with its usual cover of O", "Core levels of the products of the adsorption of ZnEt2 on the metals, nitrides and oxides that meet in selective deposition, changing the surface", "Core levels of the products of the adsorption of ZnEt2 on Ru(0001), changing how the surface is ended"], "slab": "The slab was cut from the bulk crystal, with 4 atomic layers. The lowest 2 are held at the bulk's places. Its pattern was then repeated in a wider cell. Here its cell has 112 Ru, 7 O, Zn, 4 C and 10 H in all, on 1.76 nm², which makes 0.57 of the added species per nm².", "definition": "A binding energy is the energy that takes one electron out of that atom's core shell, with the other electrons relaxed and the nuclei held, as in the main line of an X-ray photoelectron spectrum (XPS). It counts from the Fermi level. For a shift from a gas, the clean face's work function is added. A shift is this line less the other, so that a positive one is a higher binding energy. Its initial-state part is the change in the depth of the shell's Kohn–Sham level without a hole, and its final-state part is the rest, which is negative where the hole is better screened. Satellites, multiplets and vibrations are left out.", "method": "Plane-wave PAW DFT in VASP 6.6.1, in r²SCAN, RPBE and PBEsol, all on that one structure, with a cutoff of 450 eV, real-space projectors, Gaussian smearing of 0.15 eV, a shifted 3×3 mesh, and the Coulomb kernel cut off across the vacuum. The PAW files are Ru, O, Zn, C and H. Each energy is the difference of two self-consistent total energies, with and without the hole (ΔSCF). The hole is spherical and has no spin, and the rest of the core is frozen. The runs have no spin. The electron goes to the Fermi level. Our own classical correction, for a charge and its mirror image with the calculated dipole, takes out the repulsion of the hole's periodic images. Charges are Bader's, from critic2, and count the hole's own. They're only a rough guide to a shift, since a hole makes its atom's basin swell, and the border between two atoms of one element moves easily. So a species' gain of Bader electrons overstates what the hole draws from the slab, most of all where its atom is bonded to the surface. A bond here is a distance within about 0.4 Å of the sum of two covalent radii.", "scale": "The calculation gives only differences, so each functional is made to match one measured line of each element, which no shift depends on: Zn 2p3/2 at 1021.8 eV from the Fermi level in zinc (as given by the X-Ray Data Booklet); C 1s at 290.84 eV in CH4 gas (as given by Wang and Chong, 2025); Ru 3d5/2 at 280 eV from the Fermi level in ruthenium (as given by the X-Ray Data Booklet).", "known_errors": "Our lab check was on faces of metals, clean and with atoms or small molecules. r²SCAN missed 19 measured shifts of the substrate's own top atoms by 0.07 eV on average, or 20% of their mean size (RPBE by 0.06 eV and PBEsol by 0.06 eV), and by 0.1 at most, and had the right sign in 15 of the 15 of 0.2 eV or more. It missed 34 binding energies by 0.20 eV on average, or 0.05% (RPBE by 0.26 eV and PBEsol by 0.27 eV), and by 0.7 at most. In a change of those from one species or surface to another it missed by 0.29 eV, or 23% of the changes' mean size. That met our own marks. It had no case like this one, with such a species on this sort of substrate, so these values' errors may be larger. The scale of Zn is set in a metallic crystal, and carries over to other materials less well. On such scales r²SCAN's binding energies of gases were off from measurements by -0.1 to +0.1 eV for Sn, -1.2 to -0.3 eV for Ti, -1.1 to -0.3 eV for Cr, +0.3 to +0.4 eV for Fe and +0.2 to +0.9 eV for Co (at most 0.3%), and no other element was tested. A distance between such a line and another element's has that error too, and shifts between like compounds should be surer. On the molecules by which we chose the PAW files, r²SCAN's shifts differed on average from those of all-electron PySCF, whose whole core relaxes, by 0.14 eV for Zn (6%; 3 molecules; 0.29 eV in the final-state part alone), 0.05 eV for C (1%; 10 molecules; 0.03 eV in the final-state part alone) and 0.34 eV for Ru (5%; 3 molecules; 0.07 eV in the final-state part alone). In tests on Al, Cu or Ru, a line moved by 0.02 eV on average and 0.07 at most with the holes twice as far apart, at the same coverage (6 holes, in PBEsol); by 0.01 eV on average and 0.02 at most with a finer k-mesh (6 holes, in PBEsol); by 0.04 eV on average and 0.14 at most with a cutoff of 600 eV and exact projectors (6 holes, in r²SCAN). At the top of a tall species the holes' distance moved one by 0.11 eV. No thicker slab of a metal was tested. No shift of a surface species from a free molecule was checked against measurements, and such a one also has the error of the face's vacuum level. The lines are for this coverage, and include the field of the species in the other cells. In three PBEsol tests outside metals, a quarter of the coverage moved a line by 0.14 to 0.37 eV, or 14 to 27% of the species' change to the vacuum level. A line also depends on its structure: bonds 0.02 Å shorter moved one molecule's Hf 4f by 0.22 eV.", "substrate": {"about": "Its own lines are of a hole in a supercell of 96 atoms of the bulk crystal, at the slab's calculated lattice. The scales' crystals have lattices of their own, so even a pure metal's line can differ a little from the one that sets its scale.", "binding_energy_eV": {"Ru 3d5/2": {"r²SCAN": 279.99, "RPBE": 280.0, "PBEsol": 279.99}}, "clean_face's_work_function_eV": {"r²SCAN": 5.21, "RPBE": 5.02, "PBEsol": 5.3}, "work_function_with_the_species_in_r²SCAN_eV": 4.78}, "lines": [{"line": "Zn 2p3/2", "atom": "Zn1", "which_is": "Zn in C2H5Zn, bonded to C, and to 3 Ru of the surface", "atoms_like_it_with_itself": 1, "bond_lengths_ang": {"C": [1.95], "surface Ru": [2.62, 2.63, 2.69]}, "height_over_the_clean_face's_outermost_heavy_atom_ang": 1.0, "binding_energy_eV": {"r²SCAN": 1021.15, "RPBE": 1021.15, "PBEsol": 1021.11}, "shifts": [{"from": "free ZnEt2's Zn bonded to 2 C", "eV": {"r²SCAN": -2.06, "RPBE": -2.11, "PBEsol": -1.95}, "initial-state_part_in_r²SCAN_eV": 0.96, "final-state_part_in_r²SCAN_eV": -3.02}], "in_r²SCAN": {"bader_charge_without_and_with_the_hole_e": [0.58, 0.9], "species'_gain_of_bader_electrons_with_the_hole": 0.72, "correction_for_the_hole's_images_already_included_eV": 0.0}}, {"line": "C 1s", "atom": "C2", "which_is": "C in C2H5, bonded to 2 H and C, and to 2 Ru of the surface", "atoms_like_it_with_itself": 1, "bond_lengths_ang": {"H": [1.1, 1.12], "C": [1.51], "surface Ru": [2.18, 2.41]}, "height_over_the_clean_face's_outermost_heavy_atom_ang": 0.8, "binding_energy_eV": {"r²SCAN": 283.75, "RPBE": 283.84, "PBEsol": 283.92}, "shifts": [{"from": "free ZnEt2's C bonded to 2 H, C and Zn", "eV": {"r²SCAN": -0.49, "RPBE": -0.58, "PBEsol": -0.39}, "initial-state_part_in_r²SCAN_eV": 2.44, "final-state_part_in_r²SCAN_eV": -2.93}], "in_r²SCAN": {"bader_charge_without_and_with_the_hole_e": [-0.25, -1.1], "species'_gain_of_bader_electrons_with_the_hole": 0.72, "correction_for_the_hole's_images_already_included_eV": -0.01}}, {"line": "C 1s", "atom": "C3", "which_is": "C in C2H5Zn, bonded to 2 H, C and Zn", "atoms_like_it_with_itself": 1, "bond_lengths_ang": {"H": [1.09, 1.09], "C": [1.53], "Zn": [1.95]}, "height_over_the_clean_face's_outermost_heavy_atom_ang": 2.8, "binding_energy_eV": {"r²SCAN": 283.07, "RPBE": 283.19, "PBEsol": 283.21}, "shifts": [{"from": "free ZnEt2's C bonded to 2 H, C and Zn", "eV": {"r²SCAN": -1.17, "RPBE": -1.22, "PBEsol": -1.1}, "initial-state_part_in_r²SCAN_eV": 0.98, "final-state_part_in_r²SCAN_eV": -2.15}], "in_r²SCAN": {"bader_charge_without_and_with_the_hole_e": [-0.29, -1.11], "species'_gain_of_bader_electrons_with_the_hole": 0.58, "correction_for_the_hole's_images_already_included_eV": -0.09}}, {"line": "C 1s", "atom": "C4", "which_is": "C in C2H5, bonded to 3 H and C", "atoms_like_it_with_itself": 1, "bond_lengths_ang": {"H": [1.09, 1.1, 1.13], "C": [1.51]}, "height_over_the_clean_face's_outermost_heavy_atom_ang": 1.4, "binding_energy_eV": {"r²SCAN": 284.37, "RPBE": 284.39, "PBEsol": 284.35}, "shifts": [{"from": "free ZnEt2's C bonded to 3 H and C", "eV": {"r²SCAN": -0.78, "RPBE": -0.92, "PBEsol": -0.76}, "initial-state_part_in_r²SCAN_eV": 1.9, "final-state_part_in_r²SCAN_eV": -2.68}], "in_r²SCAN": {"bader_charge_without_and_with_the_hole_e": [0.0, -1.1], "species'_gain_of_bader_electrons_with_the_hole": 0.52, "correction_for_the_hole's_images_already_included_eV": -0.02}}, {"line": "C 1s", "atom": "C5", "which_is": "C in C2H5Zn, bonded to 3 H and C", "atoms_like_it_with_itself": 1, "bond_lengths_ang": {"H": [1.09, 1.09, 1.1], "C": [1.53]}, "height_over_the_clean_face's_outermost_heavy_atom_ang": 2.8, "binding_energy_eV": {"r²SCAN": 284.0, "RPBE": 284.11, "PBEsol": 284.0}, "shifts": [{"from": "free ZnEt2's C bonded to 3 H and C", "eV": {"r²SCAN": -1.15, "RPBE": -1.2, "PBEsol": -1.11}, "initial-state_part_in_r²SCAN_eV": 0.62, "final-state_part_in_r²SCAN_eV": -1.77}], "in_r²SCAN": {"bader_charge_without_and_with_the_hole_e": [0.01, -1.08], "species'_gain_of_bader_electrons_with_the_hole": 0.42, "correction_for_the_hole's_images_already_included_eV": -0.11}}, {"line": "Ru 3d5/2", "atom": "Ru6", "which_is": "surface Ru bonded to O and 9 Ru, and to Zn of the species", "atoms_like_it_with_itself": 2, "bond_lengths_ang": {"O": [2.02], "Ru": "2.55 to 2.83", "species Zn": [2.62]}, "height_over_the_clean_face's_outermost_heavy_atom_ang": -1.1, "binding_energy_eV": {"r²SCAN": 280.01, "RPBE": 280.0, "PBEsol": 280.0}, "shifts": [{"from": "the substrate's own line", "eV": {"r²SCAN": 0.02, "RPBE": 0.0, "PBEsol": 0.01}, "initial-state_part_in_r²SCAN_eV": 0.07, "final-state_part_in_r²SCAN_eV": -0.05}], "in_r²SCAN": {"bader_charge_without_and_with_the_hole_e": [0.13, -0.17], "range_of_the_like_atoms'_initial-state_shifts_from_this_one_eV": [0.0, 0.06], "correction_for_the_hole's_images_already_included_eV": 0.0}}, {"line": "Ru 3d5/2", "atom": "Ru7", "which_is": "surface Ru bonded to H and 9 Ru", "atoms_like_it_with_itself": 1, "bond_lengths_ang": {"H": [2.01], "Ru": "2.56 to 2.72"}, "height_over_the_clean_face's_outermost_heavy_atom_ang": -1.2, "binding_energy_eV": {"r²SCAN": 279.53, "RPBE": 279.56, "PBEsol": 279.59}, "shifts": [{"from": "the substrate's own line", "eV": {"r²SCAN": -0.47, "RPBE": -0.44, "PBEsol": -0.41}, "initial-state_part_in_r²SCAN_eV": -0.42, "final-state_part_in_r²SCAN_eV": -0.05}], "in_r²SCAN": {"bader_charge_without_and_with_the_hole_e": [0.04, -0.24], "correction_for_the_hole's_images_already_included_eV": 0.0}}, {"line": "Ru 3d5/2", "atom": "Ru8", "which_is": "surface Ru bonded to O and 9 Ru, and to C of the species", "atoms_like_it_with_itself": 2, "bond_lengths_ang": {"O": [2.05], "Ru": "2.55 to 2.87", "species C": [2.18]}, "height_over_the_clean_face's_outermost_heavy_atom_ang": -1.0, "binding_energy_eV": {"r²SCAN": 280.16, "RPBE": 280.15, "PBEsol": 280.14}, "shifts": [{"from": "the substrate's own line", "eV": {"r²SCAN": 0.17, "RPBE": 0.15, "PBEsol": 0.15}, "initial-state_part_in_r²SCAN_eV": 0.17, "final-state_part_in_r²SCAN_eV": 0.0}], "in_r²SCAN": {"bader_charge_without_and_with_the_hole_e": [0.31, -0.02], "range_of_the_like_atoms'_initial-state_shifts_from_this_one_eV": [0.0, 0.08], "correction_for_the_hole's_images_already_included_eV": 0.0}}, {"line": "Ru 3d5/2", "atom": "Ru9", "which_is": "surface Ru bonded to 9 Ru, and to Zn of the species", "atoms_like_it_with_itself": 1, "bond_lengths_ang": {"Ru": "2.55 to 2.72", "species Zn": [2.69]}, "height_over_the_clean_face's_outermost_heavy_atom_ang": -1.2, "binding_energy_eV": {"r²SCAN": 279.45, "RPBE": 279.47, "PBEsol": 279.49}, "shifts": [{"from": "the substrate's own line", "eV": {"r²SCAN": -0.54, "RPBE": -0.52, "PBEsol": -0.5}, "initial-state_part_in_r²SCAN_eV": -0.46, "final-state_part_in_r²SCAN_eV": -0.08}], "in_r²SCAN": {"bader_charge_without_and_with_the_hole_e": [-0.07, -0.35], "correction_for_the_hole's_images_already_included_eV": 0.0}}], "agreement_of_the_functionals": {"shifts_whose_sign_they_agree_on": 8, "shifts_whose_sign_they_disagree_on": 0, "other_shifts_within_0.1_eV_of_zero_in_one_or_more": 1, "their_mean_span": "0.10 eV, or 12% of the shifts' mean size"}, "clean_face's_top_atoms'_binding_energies_in_r²SCAN_eV": ["Ru bonded to O and 9 Ru, 1.1 Å deep: 280.10", "Ru bonded to 9 Ru, 1.2 Å deep: 279.49", "Ru bonded to 12 Ru, 3.2 Å deep: 280.20"], "structure": {"about": "In Å, with z along the outward normal. The atoms with lines are numbered, and the rest of the species and the slab's nearest atoms follow.", "cell_ang": [[14.271, 0.0, 0.0], [-7.136, 12.359, 0.0], [0.0, 0.0, 22.0]], "atoms": ["Zn1 0.00 0.00 0.00", "C2 3.06 2.93 -0.16", "C3 0.75 -0.16 1.79", "C4 2.58 4.24 0.41", "C5 2.06 -0.96 1.78", "Ru6 -1.09 -1.10 -2.11", "Ru7 2.50 5.02 -2.19", "Ru8 2.09 2.36 -2.02", "Ru9 1.50 -0.28 -2.22", "H 2.46 -1.06 2.79", "H 1.91 -1.97 1.39", "H 2.83 -0.50 1.17", "H 0.90 0.85 2.18", "H -0.01 -0.64 2.41", "H 1.51 4.24 0.61", "H 3.11 4.50 1.34", "H 2.81 5.16 -0.21", "H 4.17 2.83 -0.03", "H 2.70 2.07 0.42", "O -0.56 -2.68 -0.96", "O 0.38 2.71 -0.95", "Ru 4.50 3.18 -2.08", "O 5.62 4.49 -1.00", "Ru -0.07 0.02 -4.21", "Ru -3.01 0.58 -2.11", "Ru 0.95 5.32 -4.21", "Ru 3.54 6.22 -4.21", "Ru 2.51 0.93 -4.24", "Ru 2.00 -1.78 -4.22", "Ru 3.01 3.50 -4.21", "Ru 4.02 0.63 -2.16", "Ru -0.61 1.44 -2.11", "Ru -2.58 -0.84 -4.23", "Ru 3.46 -2.11 -2.11", "Ru -3.61 -2.04 -2.22", "Ru 0.40 6.72 -2.12", "Ru 1.07 -2.94 -2.11", "Ru -0.55 -2.64 -4.27", "Ru -0.09 4.22 -2.13", "Ru 3.11 7.66 -2.12", "Ru 5.03 6.00 -2.13", "O 4.55 -0.88 -0.98", "Ru 0.46 2.66 -4.28"]}, "run_times": ["the ground state of a slab in VASP, in PBEsol and then RPBE and then r²SCAN (134 atoms): 6,481 s on 16 vCPUs (Intel Xeon).", "a core hole of a slab in VASP, in PBEsol and then RPBE and then r²SCAN, 9 runs (134 atoms): 5,126 to 10,390 s each on 16 vCPUs (AMD EPYC, Intel Xeon)."]}